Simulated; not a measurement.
{"formula": "Ti3Ir2Sn3", "space_group": "P-62m", "property": "electric field gradients and quadrupole couplings", "method": {"name": "r²SCAN", "program": "dft", "known_error": "These runs use the DFT code's usual PAW data, as the ground state did."}, "notes": ["The gradients are for atoms at rest. Vzz is the tensor's principal value of largest size. A coupling is the size of eQVzz/h, for the isotope's tabulated quadrupole moment Q (Stone, IAEA, INDC(NDS)-0833, 2021).", "Spin–orbit coupling is left out, which can move the gradients at and beside Ir and Sn. In our tests it moved some heavy elements' by next to nothing, and Bi's in Bi₂Se₃ by over half.", "The gradients are those of the magnetic state, whose order, uneven filling of the orbitals or slight distortion can give a site a gradient or an asymmetry that the structure's symmetry forbids. Where it makes a site's atoms differ, the largest is given. An NQR line leaves out the hyperfine field of that order, which would split it."], "caution": "Some of these results are doubtful; see the notes after them.", "values": {"sites": {"Ti": {"Vzz_1e21_V_per_m2": 5.43, "asymmetry": 0.08, "isotope": "49Ti", "quadrupole_coupling_size_MHz": 32.4, "highest_NQR_line_MHz": 6.94}, "Ir": {"Vzz_1e21_V_per_m2": 0.19, "asymmetry": 0.52, "Vzz_axis": "along c (towards a neighbouring Ir)", "isotope": "191Ir", "quadrupole_coupling_size_MHz": 3.67, "highest_NQR_line_MHz": 1.92}, "Sn": {"Vzz_1e21_V_per_m2": -13.7, "asymmetry": 0.09}}}, "structure": {"cell": {"a": 7.441, "c": 2.976}, "sites": [["Ti", "3f", 0.3869, 0, 0], ["Ir", "2d", "1/3", "2/3", 0.5], ["Sn", "3g", 0.7434, 0, 0.5]], "relaxed_in": "r²SCAN", "starting_structure": "a calculated one from the Alexandria database"}, "ground_state": {"method": "r²SCAN", "program": "dft", "energy_above_hull_meV_per_atom": 79, "magnetic_order": "ferrimagnetic", "kind_of_order_is_decided_in_this_method": false}, "notes_on_the_results": {"notes": ["At Ir, a coarser mesh of k-points changes the gradient by 11%.", "By Löwdin's projections in the DFT code, Ir's d orbitals hold 8.06 electrons, and dxy + dx²−y² − (dxz + dyz)/2 − dz² is +0.09, with z along the axis of Vzz. These counts move charge from anions to cations, so they compare only between sites with like neighbours, and to about 0.03 electron. A positive imbalance makes Vzz more positive, but uneven p orbitals, which aren't counted, often outweigh it.", "The gradient at Ir is less sure than the known error says.", "At Ti and Sn, a coarser mesh of k-points may change the gradient by up to a quarter, or by 0.04 × 10²¹ V/m² where it is small.", "The remaining notes are on the crystal's structure and ground state.", "The magnetic order is undecided, since most of the net moment is that of Ti spins, alone or in chains or layers, on which the other spins' couplings largely cancel, and no order was obtained that differs only in that these alternate. DFT often gives a metal weak moments that the real one lacks, so this one's may not be real."]}, "run_times": {"this_property": ["r²SCAN single point with electric field gradients (8 atoms, 3,267 k-points, spin-polarised): 5.0 min on 16 vCPUs (Intel Xeon).", "r²SCAN single point with electric field gradients on a coarser k-mesh as a check (8 atoms, 1,701 k-points, spin-polarised): 7.7 min on 4 vCPUs (Intel Xeon).", "r²SCAN single point (8 atoms, 833 k-points, spin-polarised): 58 s on 16 vCPUs (AMD EPYC).", "Together these used 2.1 vCPU-hours."]}}